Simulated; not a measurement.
{"formula": "La3CuGa", "space_group": "P2_1/m", "property": "Bader charges", "method": {"name": "r²SCAN, with Bader's analysis of the density", "program": "our DFT code", "known_error": "In our tests on over 100 crystals, our DFT code's and VASP's mean charges of an element differed by 0.01 e in the median, and by about 0.3 e at most, in perchlorates, where our DFT code's match a calculation with all the electrons."}, "notes": ["Sites are numbered by element in the order of the structure's list, and are given only where an element's atoms differ by 0.05 e or more.", "A Bader charge is not an oxidation state: in a salt it's usually smaller, and in an alloy it also counts how the atoms share the space.", "Our own script averages the atoms' charges, and gives any maximum of the density on a bond between two like atoms of a non-metal or metalloid to those atoms.", "Electrons between the atoms, as in an electride, count as an atom's unless the density has a maximum there."], "caution": "The crystal's structure or ground state is in some doubt; see the notes after the results.", "structure": {"cell": {"a": 5.456, "b": 5.16, "c": 10.31, "beta": 103.76}, "sites": [["La", "2e", 0.058, 0.25, 0.1538], ["La", "2e", 0.2204, 0.25, 0.5001], ["La", "2e", 0.4199, 0.25, 0.8653], ["Cu", "2e", 0.7597, 0.25, 0.6713], ["Ga", "2e", 0.6223, 0.25, 0.3183]], "relaxed_in": "r²SCAN", "starting_structure": "a calculated one from the Alexandria database"}, "values": {"mean_charges_e": {"La": 0.85, "Cu": -1.1, "Ga": -1.43}, "charges_of_unlike_sites_e": {"La1": 0.74, "La2": 1.16, "La3": 0.63}, "mean_basin_volumes_Å3": {"La": 28.9, "Cu": 25.0, "Ga": 29.2}}, "ground_state": {"method": "r²SCAN", "program": "our DFT code", "energy_above_hull_meV_per_atom": 71, "magnetic_order": "antiferromagnetic", "kind_of_order_is_decided_in_this_method": false}, "notes_on_the_results": {"notes": ["The remaining notes are on the crystal's structure and ground state.", "The crystal's relaxation began in space group Cmcm with 10 atoms in the primitive cell, and didn't keep that symmetry.", "The magnetic order is undecided, since the lowest states are too close to rank with confidence. DFT often gives a metal weak moments that the real one lacks, so this one's may not be real."]}, "run_times": {"this_property": ["Our DFT code, r²SCAN single point with Bader charges (20 atoms, 192 k-points, spin-polarised): 5.4 min on 16 vCPUs (AMD EPYC)."]}}